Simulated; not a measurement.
{"material": "amorphous B₅₅Si₂₈H₁₇ at 1.849 g/cm³", "nominal_atomic_percent": {"B": 55.0, "H": 17.0, "Si": 28.0}, "how_its_cells_were_made": "Learned potentials (NEPs) cooled 6 melts of about 112 atoms (starting temperature 2100 to 2300 K) at 4.7 to 18 K/ps, at the stated density. Of several coolings of each, the amorphous one of lowest energy was annealed by the learned potential PET-MAD. The amorphous ones were 6 from NEP89. VASP, in r²SCAN+rVV10 without spin, then relaxed each glass's atoms at 0 K. Springs hindered gas molecules from forming while it was hot. The density is an input. So fast a quench leaves far more dangling bonds than a real film has, and the composition may really crystallise or unmix.", "cell": "Number 5 of 6. One cell's values scatter about the glass's.", "atoms_in_the_cell": {"B": 63, "H": 19, "Si": 32}, "structure": {"method": "A learned potential's quench, last relaxed in r²SCAN+rVV10 by our DFT code.", "cubic_cell_side_angstrom": 11.282, "positions_angstrom": {"B": [[3.03, 5.37, 10.05], [6.01, 8.91, 8.59], [1.1, 3.22, 10.12], [5.12, 10.04, 1.96], [8.71, 4.27, 8.08], [2.07, 2.88, 0.26], [6.98, 10.05, 4.18], [7.25, 6.59, 10.93], [11.18, 10.87, 8.87], [0.49, 9.0, 0.49], [3.17, 1.48, 6.09], [9.05, 9.51, 10.49], [1.69, 4.58, 9.2], [5.03, 7.51, 8.65], [9.42, 10.97, 0.08], [8.22, 2.33, 7.6], [4.8, 2.77, 10.31], [10.61, 8.46, 10.36], [7.3, 4.05, 7.24], [2.03, 1.72, 10.18], [4.3, 3.1, 8.63], [1.7, 10.11, 11.07], [5.45, 9.33, 4.7], [6.29, 7.48, 7.56], [10.11, 9.39, 0.62], [1.04, 0.29, 10.23], [3.25, 4.49, 8.49], [3.51, 1.97, 11.17], [6.79, 10.5, 2.43], [1.81, 4.53, 11.01], [5.43, 10.71, 3.57], [10.96, 7.92, 3.5], [8.3, 1.52, 5.89], [9.87, 9.5, 8.88], [4.93, 8.25, 2.12], [7.64, 9.01, 2.89], [6.52, 7.58, 2.65], [10.27, 4.42, 5.53], [4.52, 4.44, 9.77], [3.62, 1.72, 9.42], [2.28, 2.88, 8.7], [9.93, 2.96, 7.99], [10.27, 4.52, 7.3], [7.45, 4.07, 5.58], [1.52, 10.12, 9.36], [5.14, 7.8, 3.82], [3.62, 3.9, 0.06], [9.77, 1.76, 6.68], [6.78, 8.28, 4.23], [6.9, 2.63, 6.21], [1.26, 8.66, 10.24], [10.92, 3.11, 6.55], [4.78, 6.86, 7.1], [4.3, 9.33, 3.38], [10.61, 0.6, 10.33], [0.24, 9.05, 8.87], [9.7, 2.61, 5.05], [7.79, 2.72, 4.67], [9.26, 11.01, 9.63], [8.65, 5.12, 6.37], [6.47, 8.99, 1.49], [4.43, 8.87, 9.51], [8.84, 4.22, 4.66]], "H": [[4.53, 10.65, 1.14], [1.58, 2.64, 1.33], [5.04, 0.5, 3.9], [2.77, 10.16, 0.32], [3.12, 9.46, 3.58], [4.12, 4.33, 1.06], [6.34, 4.56, 7.74], [5.07, 9.46, 5.81], [8.82, 4.78, 3.6], [3.29, 0.94, 5.04], [7.31, 2.43, 3.61], [4.74, 9.39, 10.54], [3.83, 1.21, 0.74], [10.29, 2.12, 4.14], [11.22, 9.15, 4.24], [11.07, 5.07, 4.93], [10.82, 7.08, 4.34], [7.47, 7.53, 5.01], [6.89, 9.08, 9.47]], "Si": [[9.12, 9.18, 6.94], [11.21, 9.39, 5.88], [6.68, 1.94, 10.8], [9.42, 8.42, 2.24], [0.23, 5.67, 8.32], [8.45, 5.22, 9.9], [8.02, 7.13, 6.61], [3.06, 7.91, 6.93], [7.73, 10.86, 5.86], [3.27, 7.66, 1.23], [4.92, 2.68, 6.68], [4.12, 0.61, 7.79], [3.15, 9.83, 8.27], [9.54, 4.84, 1.23], [1.53, 2.27, 6.9], [0.76, 7.78, 7.36], [8.68, 3.22, 11.14], [2.95, 7.44, 10.22], [10.51, 2.54, 9.89], [11.23, 0.35, 6.99], [7.67, 0.36, 0.98], [7.95, 6.55, 1.57], [10.46, 6.46, 10.28], [0.46, 5.63, 0.81], [4.05, 6.69, 5.17], [5.75, 5.99, 9.93], [0.17, 11.16, 1.0], [1.02, 7.68, 1.97], [3.83, 4.85, 6.53], [6.24, 10.79, 7.71], [7.4, 8.53, 10.97], [7.7, 0.88, 8.95]]}}, "density": {"method": "It's an input.", "g_per_cm3": 1.85}, "pressure": {"method": "The static pressure at that density, in r²SCAN+rVV10 by our DFT code.", "known_error": "It was within 1.5 GPa of VASP's in 19 films. It depends on the quench, and isn't a prediction of a deposited film's stress.", "gpa": -1.6}, "thermal_conductivity": {"method": "Calculated by the harmonic theory of Allen and Feldman, in r²SCAN+rVV10 without spin, by our plane-wave PAW DFT code. That relaxed the cell's atoms again at its volume, to 0.003 eV/Å, and found its force constants by perturbation theory, at 500 eV and the k-point (¼, ¼, ¼). They were interpolated to 4×4×4 wavevectors. The long-ranged forces of the Born charges are left out in this cell, where the filled and empty levels at that k-point, which may be a defect's, lie within 0.5 eV, and the levels there are smeared by 0.05 eV. A mode's diffusivity sums its couplings to the others by the heat flux, and we gave that sum's delta function a Gaussian's standard deviation of 1.7 meV, which is four spacings of the lower half of the modes. The modes have Bose–Einstein statistics, and the structure is frozen at every temperature. Anharmonicity, the long free paths of sound waves, any electrons' heat and a film's interfaces are left out.", "known_error": "It failed its check, and can read far too low. For 17 films of silicon nitride, silicon and carbon at room temperature, it gave a median 0.7 of the measured value, and 0.4 to 1.0 for eight in ten. It told them apart no better than one constant does. Hydrogenated silicon came out at a third of the measured value, and a bulk diamond-like carbon at under a tenth. Three carbon films read 0.8 to 1.5 at room temperature, and 0.4 to 0.9 at 100 K.", "cautions": ["Some of these results are doubtful; see the notes after them."], "at_300_k_w_per_m_k": 0.533, "along_x_y_and_z_at_300_k_w_per_m_k": [0.67, 0.597, 0.332], "by_temperature_w_per_m_k": {"100 K": 0.281, "150 K": 0.39, "200 K": 0.459, "250 K": 0.503, "300 K": 0.533, "400 K": 0.569, "500 K": 0.589, "600 K": 0.601}, "notes_on_the_results": {"cautions": ["In this cell, halving or doubling the Gaussian changes the value at 100 K by 13%."]}}, "run_times": ["r²SCAN+rVV10 relaxation, perturbation theory and Allen–Feldman sums in our DFT code (114 atoms): 585 s on 16 vCPUs (AMD EPYC)."]}